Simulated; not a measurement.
{"material": "amorphous SiO₂/largely crystalline HfO₂ with an oxide layer of 75% Mg and 25% Sr", "family": "dipole layers between amorphous silica and largely crystalline hafnia", "design": {"dopant": "Sr", "codopant": "Mg", "share": 75}, "added_cations_1e14_per_cm2": {"Mg": 5.44, "Sr": 1.81}, "method": "Learned potentials made this structure. NEP89 quenched the two films, and PET-MAD relaxed them, and then, with every mass set to 25 u, melted the middle of the stack at 5000 K, held it at 3200 K for 4.5 ps, cooled it to 1400 K in 9 ps and then to 100 K, and relaxed it. r²SCAN at 500 eV (PAW, Γ point, dipole correction) then relaxed it for up to 12 steps, towards 0.12 eV/Å. Atoms tagged 0 stayed where the potentials put them, and those tagged 2 moved as one body. The undoped stacks' and crystalline oxides' values were calculated beforehand in the DFT code, with the same PAW files. A threshold shift is the vacuum step of a blank, which is the same stack with a layer of HfO₂, less this stack's.", "check_against_measurements": "This method missed its check: for six elements, differences between mean shifts were 0.32 V off, where 0.25 was allowed and predicting no change gives 0.44. That supports a large change's direction, and not its size. The other quantities are unchecked. Measured with Sr alone, in other stacks: the most negative of five caps of unknown dose (Kirsch et al., Applied Physics Letters, 2008), whose shifts were 0.25 to 0.6 V in size (Sivasubramani et al., VLSI Symposium 2007).", "limits": "There is no silicon channel, gate metal or fixed charge, and the layer was put at the interface by hand. The potentials have no explicit long-range electrostatics. PET-MAD's energies favour large dipoles more than r²SCAN's do, so it probably exaggerates differences between layers. The slab's free faces can set its gap. The melt's height is fixed by an assumed volume for each oxide, which the added thickness mostly repeats.", "note": "This is one small glass. Its step scatters from glass to glass by 0.6 to 1.2 V, depending on the layer, so only the mean of many is a prediction. A state's shares are as the DFT code divides it among the atoms, and another division would give other shares.", "zero_of_the_shifts": "The blank only adds HfO₂ to HfO₂, which should shift nothing, yet its vacuum step lies 0.26 ± 0.05 V from that of the stack with no layer, for an unknown cause. So the zero of these shifts is unsure by about that much, and those from the blank were mostly more negative than the measured ones.", "threshold_shift_of_all_cells_V": {"mean": -0.595, "standard_error": 0.08, "cells": 128, "mean_from_the_stack_with_no_layer": -0.33}, "r2SCAN": {"vacuum_step_hafnia_less_silica_eV": -2.272, "slab_gap_eV": 3.049, "highest_filled_state_shares": {"O": 0.95, "Si": 0.03, "Hf": 0.01, "Mg": 0.01, "Sr": 0.0}, "lowest_empty_state_shares": {"O": 0.41, "Si": 0.0, "Hf": 0.59, "Mg": 0.0, "Sr": 0.0}, "threshold_shift_V": 0.598, "largest_force_left_eV_per_angstrom": 0.088, "dopants": {"Mg": {"effective_coordination_number": 4.03, "oxygen_bond_angstrom": 2.024, "share_of_its_oxygens_on_Si": 0.68, "share_of_its_oxygens_on_Hf": 0.5}, "Sr": {"effective_coordination_number": 6.4, "oxygen_bond_angstrom": 2.62, "share_of_its_oxygens_on_Si": 0.71, "share_of_its_oxygens_on_Hf": 0.5}}, "Si_O_Si_bridges": 38, "oxygens_on_one_Si": 21, "O_O_bonds": 0}, "structure_from_the_learned_potentials": {"cell_angstrom": [10.5, 10.5, 29.0], "elements": "O O O Si O O O Si Si Si O O O O Si O O O O O O O O O O Si Si O O O Si Si O Si O O Si O O O Si Si Si O Si O O Si O O O O O O O O Si O Si O O Si Si O Si O Si Si O Si O O O Hf O O Hf O O Hf O O O Hf O O Hf Hf Hf O O Hf Hf O O O Hf Hf O O O O O O O Hf O Hf Hf Hf O O O O O O O Hf O O Hf O O Hf O Hf O O O Hf Hf O Hf O O O O O O O O Hf Hf O O O O Mg O Sr Mg O O Mg Sr Mg O O Mg Mg", "tags": "1001110110101101100000101001101011100010000010100111001000101100001101112212211111121222211122112122221221111212122211112211211111112121122221211111111111111111", "positions_angstrom": [[9.61, 8.503, 14.604], [8.244, 7.063, 5.459], [1.873, 1.411, 7.278], [4.791, 2.157, 14.336], [0.904, 3.868, 14.945], [2.25, 6.211, 10.462], [1.326, 9.439, 7.547], [6.712, 9.284, 11.688], [10.043, 2.593, 9.965], [7.905, 9.722, 8.754], [9.932, 9.399, 11.74], [9.821, 8.393, 6.737], [5.186, 9.205, 12.268], [4.054, 3.066, 13.214], [4.308, 3.884, 6.668], [7.345, 7.874, 12.207], [5.262, 5.489, 11.424], [9.495, 9.501, 9.084], [7.973, 9.884, 5.544], [5.726, 4.216, 5.944], [7.394, 2.097, 5.811], [3.8, 10.243, 7.772], [2.78, 5.394, 12.809], [7.485, 3.846, 7.861], [7.368, 5.696, 9.768], [7.238, 3.66, 6.248], [0.405, 1.994, 7.028], [0.893, 2.813, 10.78], [7.579, 0.002, 12.379], [1.698, 5.361, 8.014], [4.045, 7.728, 16.216], [2.68, 9.256, 8.395], [3.642, 3.668, 10.949], [1.857, 6.518, 12.02], [9.24, 1.508, 10.975], [7.784, 0.582, 7.874], [1.443, 4.853, 6.484], [3.001, 4.612, 5.973], [6.077, 3.41, 10.181], [8.394, 4.509, 5.469], [8.338, 4.94, 8.719], [3.43, 1.327, 7.668], [1.965, 6.646, 8.953], [0.536, 7.417, 9.01], [10.466, 10.029, 14.632], [4.382, 4.26, 8.271], [9.264, 4.04, 9.789], [0.031, 8.687, 8.14], [7.431, 8.528, 7.716], [2.32, 9.799, 9.832], [4.29, 8.051, 14.662], [1.533, 9.729, 14.487], [0.649, 3.451, 6.391], [0.347, 5.81, 5.68], [6.972, 9.594, 10.073], [4.195, 2.248, 6.58], [9.213, 5.822, 5.996], [9.158, 5.789, 7.622], [6.675, 4.779, 10.964], [9.852, 1.128, 6.147], [0.283, 6.342, 12.378], [4.235, 4.622, 12.471], [8.248, 0.815, 6.32], [3.086, 7.684, 8.335], [8.273, 8.459, 6.301], [10.147, 2.132, 8.423], [8.81, 7.391, 15.646], [4.542, 3.373, 9.628], [3.798, 1.894, 9.14], [9.152, 0.287, 12.092], [7.75, 6.633, 14.696], [4.309, 9.053, 17.165], [9.258, 1.181, 21.265], [5.334, 10.017, 21.966], [7.631, 5.5, 18.464], [4.06, 2.875, 23.163], [5.534, 6.338, 21.653], [8.961, 2.93, 17.492], [9.576, 8.116, 20.791], [2.478, 4.375, 19.453], [1.624, 2.623, 19.887], [8.031, 10.233, 18.892], [2.189, 0.775, 17.28], [2.954, 7.9, 22.91], [9.919, 0.197, 16.012], [1.166, 4.551, 21.47], [5.428, 2.804, 21.623], [7.888, 1.138, 22.801], [0.496, 6.547, 21.453], [4.399, 0.538, 14.46], [5.122, 5.267, 13.817], [10.132, 4.199, 16.294], [2.714, 4.554, 22.773], [3.515, 9.855, 23.358], [9.068, 3.901, 20.985], [7.337, 7.11, 20.61], [0.095, 2.749, 21.73], [6.344, 0.841, 18.984], [6.133, 8.286, 22.455], [6.982, 6.125, 23.15], [3.92, 4.458, 21.128], [6.448, 4.523, 21.246], [6.294, 0.991, 16.944], [8.848, 9.659, 22.764], [1.259, 8.495, 22.0], [4.05, 0.71, 16.663], [0.265, 0.184, 19.318], [8.563, 7.164, 19.007], [7.397, 2.55, 16.141], [8.109, 7.759, 22.325], [6.376, 4.124, 16.429], [9.256, 2.808, 23.283], [2.54, 7.175, 16.635], [1.583, 2.884, 23.335], [1.684, 6.309, 23.214], [1.238, 0.892, 21.795], [5.56, 9.565, 19.889], [1.058, 6.699, 17.94], [2.32, 8.054, 12.341], [5.079, 6.475, 19.503], [10.345, 9.988, 21.202], [3.987, 7.928, 21.252], [2.568, 9.343, 19.533], [2.316, 0.782, 19.237], [6.271, 0.195, 23.541], [5.656, 5.137, 18.019], [9.874, 0.651, 13.53], [8.277, 8.16, 17.001], [10.405, 8.266, 18.251], [4.186, 8.305, 19.237], [9.618, 10.008, 17.817], [1.234, 4.68, 17.698], [8.02, 4.451, 22.648], [5.0, 6.526, 16.744], [6.551, 1.076, 21.236], [2.13, 6.439, 19.649], [8.664, 3.729, 14.955], [6.781, 2.89, 23.131], [9.412, 6.184, 22.661], [3.937, 1.078, 21.287], [4.139, 6.166, 23.172], [3.377, 9.588, 13.328], [2.813, 1.274, 22.934], [4.303, 1.052, 18.636], [4.119, 2.535, 15.794], [10.103, 6.011, 19.474], [9.941, 6.288, 16.31], [7.014, 4.664, 14.178], [6.383, 2.409, 14.329], [3.101, 4.699, 15.484], [1.33, 9.515, 11.355], [2.524, 0.407, 12.208], [6.486, 2.807, 19.287], [8.25, 3.763, 19.226], [10.108, 3.907, 12.807], [9.287, 7.683, 12.603], [3.934, 4.139, 18.224], [7.613, 4.533, 12.243], [5.841, 7.187, 13.452], [2.591, 1.906, 11.006]]}, "structure_after_r2SCAN": {"cell_angstrom": [10.5, 10.5, 29.0], "elements": "O O O Si O O O Si Si Si O O O O Si O O O O O O O O O O Si Si O O O Si Si O Si O O Si O O O Si Si Si O Si O O Si O O O O O O O O Si O Si O O Si Si O Si O Si Si O Si O O O Hf O O Hf O O Hf O O O Hf O O Hf Hf Hf O O Hf Hf O O O Hf Hf O O O O O O O Hf O Hf Hf Hf O O O O O O O Hf O O Hf O O Hf O Hf O O O Hf Hf O Hf O O O O O O O O Hf Hf O O O O Mg O Sr Mg O O Mg Sr Mg O O Mg Mg", "tags": "1001110110101101100000101001101011100010000010100111001000101100001101112212211111121222211122112122221221111212122211112211211111112121122221211111111111111111", "positions_angstrom": [[9.653, 8.807, 14.568], [8.244, 7.063, 5.459], [1.873, 1.411, 7.278], [4.922, 2.369, 14.222], [0.987, 4.132, 14.913], [2.24, 6.276, 10.482], [1.326, 9.439, 7.547], [6.703, 9.404, 11.651], [10.007, 2.625, 9.942], [7.905, 9.722, 8.754], [9.896, 9.491, 11.734], [9.821, 8.393, 6.737], [5.172, 9.352, 12.201], [4.177, 3.247, 13.1], [4.308, 3.884, 6.668], [7.321, 7.992, 12.16], [5.238, 5.607, 11.324], [9.495, 9.501, 9.084], [7.973, 9.884, 5.544], [5.726, 4.216, 5.944], [7.394, 2.097, 5.811], [3.8, 10.243, 7.772], [2.792, 5.534, 12.802], [7.485, 3.846, 7.861], [7.348, 5.742, 9.708], [7.238, 3.66, 6.248], [0.405, 1.994, 7.028], [0.829, 2.859, 10.798], [7.561, 0.109, 12.376], [1.698, 5.361, 8.014], [4.171, 8.01, 16.128], [2.68, 9.256, 8.395], [3.59, 3.781, 10.879], [1.858, 6.658, 12.021], [9.16, 1.551, 10.885], [7.784, 0.582, 7.874], [1.443, 4.853, 6.484], [3.001, 4.612, 5.973], [6.058, 3.455, 10.219], [8.394, 4.509, 5.469], [8.338, 4.94, 8.719], [3.43, 1.327, 7.668], [1.965, 6.646, 8.953], [0.536, 7.417, 9.01], [10.517, 10.304, 14.557], [4.382, 4.26, 8.271], [9.259, 4.08, 9.791], [0.031, 8.687, 8.14], [7.431, 8.528, 7.716], [2.312, 9.779, 9.832], [4.363, 8.296, 14.569], [1.582, 9.98, 14.455], [0.649, 3.451, 6.391], [0.347, 5.81, 5.68], [6.959, 9.681, 10.053], [4.195, 2.248, 6.58], [9.213, 5.822, 5.996], [9.158, 5.789, 7.622], [6.652, 4.872, 10.92], [9.852, 1.128, 6.147], [0.287, 6.489, 12.391], [4.246, 4.797, 12.407], [8.248, 0.815, 6.32], [3.086, 7.684, 8.335], [8.273, 8.459, 6.301], [10.147, 2.132, 8.423], [8.858, 7.717, 15.597], [4.535, 3.393, 9.625], [3.798, 1.894, 9.14], [9.124, 0.39, 12.04], [7.846, 6.918, 14.627], [4.428, 9.37, 17.034], [9.382, 1.666, 21.128], [5.459, 10.503, 21.829], [7.778, 5.881, 18.36], [4.185, 3.36, 23.027], [5.658, 6.823, 21.516], [9.062, 3.24, 17.409], [9.696, 8.603, 20.651], [2.573, 4.842, 19.323], [1.727, 3.088, 19.764], [8.137, 10.678, 18.815], [2.297, 1.163, 17.143], [3.078, 8.386, 22.773], [9.977, 0.569, 15.892], [1.29, 5.036, 21.334], [5.552, 3.29, 21.486], [8.012, 1.623, 22.665], [0.621, 7.032, 21.316], [4.484, 0.767, 14.348], [5.149, 5.495, 13.738], [10.223, 4.542, 16.226], [2.838, 5.039, 22.636], [3.639, 10.341, 23.222], [9.187, 4.374, 20.848], [7.458, 7.571, 20.487], [0.22, 3.234, 21.593], [6.435, 1.271, 18.872], [6.258, 8.772, 22.318], [7.107, 6.611, 23.014], [4.045, 4.943, 20.991], [6.573, 5.009, 21.11], [6.417, 1.322, 16.85], [8.972, 10.144, 22.627], [1.384, 8.981, 21.864], [4.155, 1.007, 16.547], [0.379, 0.654, 19.184], [8.668, 7.583, 18.883], [7.511, 2.866, 16.026], [8.233, 8.245, 22.188], [6.479, 4.437, 16.34], [9.381, 3.293, 23.146], [2.666, 7.501, 16.55], [1.707, 3.369, 23.199], [1.809, 6.794, 23.078], [1.362, 1.377, 21.658], [5.646, 10.013, 19.754], [1.132, 7.123, 17.797], [2.325, 8.189, 12.348], [5.216, 6.912, 19.36], [10.47, 10.473, 21.065], [4.112, 8.413, 21.115], [2.676, 9.816, 19.407], [2.43, 1.245, 19.094], [6.396, 0.68, 23.404], [5.8, 5.466, 17.948], [9.913, 0.856, 13.408], [8.295, 8.491, 16.932], [10.498, 8.712, 18.086], [4.261, 8.725, 19.112], [9.715, 10.468, 17.727], [1.306, 5.09, 17.618], [8.145, 4.937, 22.512], [5.143, 6.822, 16.622], [6.676, 1.562, 21.1], [2.274, 6.922, 19.488], [8.755, 4.069, 14.879], [6.906, 3.376, 22.995], [9.537, 6.669, 22.524], [4.062, 1.564, 21.151], [4.263, 6.651, 23.036], [3.394, 9.782, 13.258], [2.938, 1.759, 22.797], [4.407, 1.456, 18.494], [4.264, 2.805, 15.667], [10.246, 6.483, 19.381], [10.017, 6.648, 16.253], [7.065, 4.968, 14.118], [6.511, 2.638, 14.24], [3.209, 4.96, 15.451], [1.29, 9.623, 11.338], [2.516, 0.542, 12.124], [6.526, 3.285, 19.156], [8.358, 4.14, 19.105], [10.131, 4.066, 12.743], [9.247, 7.794, 12.618], [4.018, 4.546, 18.096], [7.61, 4.711, 12.197], [5.806, 7.41, 13.374], [2.553, 2.047, 10.956]]}, "run_times": ["melt and quench of 2 cells with the learned potential PET-MAD, 64 runs (160 atoms): 2,382 to 5,599 s each on 4 vCPUs (AMD EPYC, Intel Xeon).", "r²SCAN relaxation, 128 runs (160 atoms): 110 to 929 s each on 16 vCPUs (AMD EPYC, Intel Xeon).", "HSE06 single point, 4 runs (160 atoms): 426 to 671 s each on 16 vCPUs (AMD EPYC)."]}